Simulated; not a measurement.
{"formula": "Fr2CoSe2", "space_group": "Ibam", "property": "electric field gradients and quadrupole couplings", "method": {"name": "r²SCAN+rVV10", "program": "dft", "known_error": "In our tests on 74 crystals, none a known magnet or with a U, 83 quadrupole couplings lay typically 10% from the measured ones, but small ones can be far off, and in four salts with nearly degenerate d orbitals Fe's Mössbauer splittings were mostly 1.6 to 3 times too large."}, "notes": ["The gradients are for atoms at rest. Vzz is the tensor's principal value of largest size. A coupling is the size of eQVzz/h, for the isotope's tabulated quadrupole moment Q (Stone, IAEA, INDC(NDS)-0833, 2021).", "We haven't compared a gradient at Fr with measurement, so the known error doesn't cover it.", "The gradients are those of the magnetic state, whose order, uneven filling of the orbitals or slight distortion can give a site a gradient or an asymmetry that the structure's symmetry forbids. Where it makes a site's atoms differ, the largest is given. An NQR line leaves out the hyperfine field of that order, which would split it.", "The values leave out spin–orbit coupling.", "The remaining notes are on the crystal's structure and ground state.", "Nearly all the compounds of Fr from which the hull is built are copies of like elements' compounds, so a missing competing phase is likelier than usual.", "Without a U, the gap in r²SCAN+rVV10 of a compound with moments on an open d shell can be several times too narrow.", "r²SCAN+rVV10 can choose the wrong magnetic order, or give one to a crystal that really has none."], "values": {"sites": {"Fr": {"Vzz_1e21_V_per_m2": -11.7, "asymmetry": 0.34}, "Co": {"Vzz_1e21_V_per_m2": -2.29, "asymmetry": 0.53, "Vzz_axis": "along c", "isotope": "59Co", "quadrupole_coupling_size_MHz": 23.3, "highest_NQR_line_MHz": 4.84}, "Se": {"Vzz_1e21_V_per_m2": -8.71, "asymmetry": 0.12}}}, "structure": {"cell": {"a": 7.489, "b": 14.501, "c": 6.584}, "sites": [["Fr", "8j", 0.1658, 0.3497, 0], ["Co", "4a", 0, 0, 0.25], ["Se", "8j", 0.1673, 0.0911, 0]], "relaxed_in": "r²SCAN+rVV10", "starting_structure": "a guess, made by putting other elements into another crystal's structure, with its cell estimated from like compounds, by learned potentials and a fit to DFT's volumes"}, "ground_state": {"method": "r²SCAN+rVV10", "program": "dft", "energy_above_hull_meV_per_atom": 0, "magnetic_order": "antiferromagnetic"}, "notes_on_the_results": {"notes": ["By Löwdin's projections, Co's d orbitals hold 7.52 electrons, and dxy + dx²−y² − (dxz + dyz)/2 − dz² is −0.03, with z along the axis of Vzz. These counts move charge from anions to cations, so they compare only between sites with like neighbours, and to about 0.03 electron. A positive imbalance makes Vzz more positive, but uneven p orbitals, which aren't counted, often outweigh it."]}, "run_times": {"this_property": ["r²SCAN+rVV10 single point with electric field gradients (20 atoms, 60 k-points, spin-polarised): 2.3 min on 16 vCPUs (Intel Xeon).", "r²SCAN+rVV10 single point (20 atoms, 60 k-points, spin-polarised): 2.8 min on 16 vCPUs (Intel Xeon).", "Together these used 83 vCPU-minutes."]}}